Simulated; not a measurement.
{"formula": "Zr2Pd2Cu2InAl", "space_group": "P-4m2", "property": "orbital make-up of the electronic states", "method": {"name": "r²SCAN, with Löwdin's projections of the states", "program": "our DFT code", "known_error": "In our tests on 61 crystals, our DFT code and VASP agreed within 0.05 eV on a centre and 1 point on a share nine times in ten, but another choice of orbitals often changes a share by 10 to 60% of itself, and typically moves a centre by 0.1 eV, or by 0.3 for an early metal's d and 0.7 for a metal's p."}, "notes": ["Our DFT code projects the states on free atoms' orbitals, made orthogonal by Löwdin's method, and our own script averages over energy, so counts and shares are approximate.", "A shell's centre is the mean energy of the middle 80% of its filled states, over all its element's atoms, and its marks are the means around their 10% and 90% points. Its count includes its share of the bonds, so a formally empty shell has one too.", "Energies are from the Fermi level, and states are counted down to −12 eV, or −17 for Zr 4d, In 5s, In 5p and Al 3p. A shell may have gaps between its marks, so its centre is a mean and needn't be a level. Weight in a distant band can pull a mark far out, and the centre too.", "Densities of states are of both spins, and are converged to about 5%, except beside narrow peaks and in dips. Those at the Fermi level are averaged over about 0.1 eV, so beside a steep edge they take in its tail.", "The rest of the states lies in shells that aren't named, such as most elements' outer s, or in no orbital, as between the atoms. Most metals' empty p shells aren't projected on, so their neighbours' counts and shares take in part of that weight.", "These states are calculated without spin–orbit coupling, which would split In 5p."], "values": {"filled_shells": {"Zr 4d": {"electrons_per_atom": 3.1, "centre_eV": -2.46, "lower_mark_eV": -5.5, "upper_mark_eV": -0.3}, "Pd 4d": {"electrons_per_atom": 9.2, "centre_eV": -3.7, "lower_mark_eV": -4.9, "upper_mark_eV": -2.1}, "Cu 3d": {"electrons_per_atom": 9.7, "centre_eV": -3.22, "lower_mark_eV": -4.1, "upper_mark_eV": -2.3}, "In 5s": {"electrons_per_atom": 1.1, "centre_eV": -6.4, "lower_mark_eV": -8.1, "upper_mark_eV": -2.1}, "In 5p": {"electrons_per_atom": 2.6, "centre_eV": -2.92, "lower_mark_eV": -5.6, "upper_mark_eV": -0.6}, "Al 3p": {"electrons_per_atom": 2.6, "centre_eV": -2.97, "lower_mark_eV": -5.6, "upper_mark_eV": -0.5}}, "states_at_the_fermi_level_per_eV_per_atom": 0.37, "mean_states_per_eV_per_atom_in_ranges_from_the_fermi_level": {"−1.5 to 0 eV": 0.6, "−0.3 to 0 eV": 0.55, "0 to 0.3 eV": 0.26, "0 to 1.5 eV": 0.3}, "shares_at_the_fermi_level_percent": {"Zr 4d": 52, "Pd 4d": 11, "Al 3p": 11, "Cu 3d": 10, "In 5p": 8, "the rest": 9}, "states_at_the_fermi_level_per_eV_per_atom_of_its_element": {"Zr 4d": 0.77, "Pd 4d": 0.17, "Cu 3d": 0.14, "In 5s": 0.013, "In 5p": 0.23, "Al 3p": 0.31}}, "structure": {"cell": {"a": 4.525, "c": 6.431}, "sites": [["Zr", "1a", 0, 0, 0], ["Zr", "1c", 0.5, 0.5, 0.5], ["Pd", "2g", 0, 0.5, 0.2667], ["Cu", "2g", 0, 0.5, 0.7348], ["In", "1b", 0.5, 0.5, 0], ["Al", "1d", 0, 0, 0.5]], "relaxed_in": "r²SCAN", "starting_structure": "a calculated one from the Open Quantum Materials Database"}, "ground_state": {"method": "r²SCAN", "program": "our DFT code", "energy_above_hull_meV_per_atom": 10, "magnetic_order": "none"}, "notes_on_the_results": {"notes": ["Within 1.5 eV of the Fermi level the density of states, per eV and atom and averaged over about 0.1 eV, is highest (0.68) at the lower end of that range. Within 1.5 eV of the Fermi level it is lowest (0.17) at +0.35 eV."]}, "run_times": {"this_property": ["Our DFT code, r²SCAN single point with density of states (8 atoms, 384 k-points, 2,250-point k-mesh for the density of states): 23 s on 16 vCPUs (AMD EPYC)."]}}